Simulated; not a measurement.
{"formula": "Ca2RuPdN", "space_group": "P4/mmm", "property": "Mössbauer parameters", "of": {"nucleus": "99Ru"}, "method": {"name": "r²SCAN", "program": "dft", "known_error": "In our tests its isomer shifts missed 11 measured ones by 0.06 mm/s on average, of a range of 1.9."}, "notes": ["The parameters are for atoms at rest. Velocities are for the γ ray of 89.4 keV. The coupling is eQVzz, for the excited level's tabulated quadrupole moment Q of +231 mb (Stone, IAEA, INDC(NDS)-0833, 2021).", "The isomer shift is against Ru metal, from the density at the nucleus by a straight line that is fitted to the measured shifts of 11 sites. Four of those are complex ions, which we calculated in salts of our own choice. We haven't compared this nucleus's calculated couplings with measured ones."], "values": {"sites": {"Ru": {"isomer_shift_mm_per_s": -0.06, "quadrupole_coupling_mm_per_s": -1.47, "Vzz_1e21_V_per_m2": -19.0, "asymmetry": 0, "Vzz_axis": "along c (towards a neighbouring N)"}}}, "structure": {"cell": {"a": 4.915, "c": 3.764}, "sites": [["Ca", "2e", 0, 0.5, 0.5], ["Ru", "1a", 0, 0, 0], ["Pd", "1c", 0.5, 0.5, 0], ["N", "1b", 0, 0, 0.5]], "relaxed_in": "r²SCAN", "starting_structure": "a calculated one from the Alexandria database"}, "ground_state": {"method": "r²SCAN", "program": "dft", "energy_above_hull_meV_per_atom": 105, "magnetic_order": "none"}, "notes_on_the_results": {"notes": ["By Löwdin's projections, Ru's d orbitals hold 7.17 electrons, and dxy + dx²−y² − (dxz + dyz)/2 − dz² is +1.00, with z along the axis of Vzz. These counts move charge from anions to cations, so they compare only between sites with like neighbours, and to about 0.03 electron. A positive imbalance makes Vzz more positive, but uneven p orbitals, which aren't counted, often outweigh it."]}, "run_times": {"this_property": ["r²SCAN single point with electric field gradients, 2 runs (5 atoms): 29 s (1,944 k-points) and 40 s (4,312 k-points) on 4 vCPUs (Intel Xeon).", "r²SCAN single point (5 atoms, 882 k-points): 18 s on 4 vCPUs (Intel Xeon).", "Together these used 5.8 vCPU-minutes."]}}